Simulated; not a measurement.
{"material": "amorphous SiO₂/largely crystalline HfO₂ with an oxide layer of 75% Te and 25% Sr", "family": "dipole layers between amorphous silica and largely crystalline hafnia", "design": {"dopant": "Sr", "codopant": "Te", "share": 75}, "added_cations_1e14_per_cm2": {"Sr": 1.81, "Te": 5.44}, "method": "Learned potentials made this structure. NEP89 quenched the two films, and PET-MAD relaxed them, and then, with every mass set to 25 u, melted the middle of the stack at 5000 K, held it at 3200 K for 4.5 ps, cooled it to 1400 K in 9 ps and then to 100 K, and relaxed it. r²SCAN at 500 eV (PAW, Γ point, dipole correction) then relaxed it for up to 12 steps, towards 0.12 eV/Å. Atoms tagged 0 stayed where the potentials put them, and those tagged 2 moved as one body. The undoped stacks' and crystalline oxides' values were calculated beforehand in the DFT code, with the same PAW files. A threshold shift is the vacuum step of a blank, which is the same stack with a layer of HfO₂, less this stack's.", "check_against_measurements": "This method missed its check: for six elements, differences between mean shifts were 0.32 V off, where 0.25 was allowed and predicting no change gives 0.44. That supports a large change's direction, and not its size. The other quantities are unchecked. Measured with Sr alone, in other stacks: the most negative of five caps of unknown dose (Kirsch et al., Applied Physics Letters, 2008), whose shifts were 0.25 to 0.6 V in size (Sivasubramani et al., VLSI Symposium 2007). No measured shift was compared for Te.", "limits": "There is no silicon channel, gate metal or fixed charge, and the layer was put at the interface by hand. The potentials have no explicit long-range electrostatics. PET-MAD's energies favour large dipoles more than r²SCAN's do, so it probably exaggerates differences between layers. The slab's free faces can set its gap. The melt's height is fixed by an assumed volume for each oxide, which the added thickness mostly repeats.", "note": "This is one small glass. Its step scatters from glass to glass by 0.6 to 1.2 V, depending on the layer, so only the mean of many is a prediction. A state's shares are as the DFT code divides it among the atoms, and another division would give other shares.", "zero_of_the_shifts": "The blank only adds HfO₂ to HfO₂, which should shift nothing, yet its vacuum step lies 0.26 ± 0.05 V from that of the stack with no layer, for an unknown cause. So the zero of these shifts is unsure by about that much, and those from the blank were mostly more negative than the measured ones.", "threshold_shift_of_all_cells_V": {"mean": -0.873, "standard_error": 0.079, "cells": 127, "mean_from_the_stack_with_no_layer": -0.61}, "r2SCAN": {"vacuum_step_hafnia_less_silica_eV": -1.067, "slab_gap_eV": 3.339, "highest_filled_state_shares": {"Si": 0.03, "O": 0.78, "Hf": 0.02, "Sr": 0.0, "Te": 0.18}, "lowest_empty_state_shares": {"Si": 0.01, "O": 0.46, "Hf": 0.02, "Sr": 0.0, "Te": 0.5}, "threshold_shift_V": -0.85, "largest_force_left_eV_per_angstrom": 0.047, "dopants": {"Sr": {"effective_coordination_number": 5.76, "oxygen_bond_angstrom": 2.634, "share_of_its_oxygens_on_Si": 0.0, "share_of_its_oxygens_on_Hf": 0.92}, "Te": {"effective_coordination_number": 3.4, "oxygen_bond_angstrom": 1.935, "share_of_its_oxygens_on_Si": 0.22, "share_of_its_oxygens_on_Hf": 0.56}}, "Si_O_Si_bridges": 46, "oxygens_on_one_Si": 4, "O_O_bonds": 0}, "structure_from_the_learned_potentials": {"cell_angstrom": [10.5, 10.5, 30.0], "elements": "Si Si O O Si O Si O O O O O Si O O O Si O O O O Si O O Si O O O O O Si O O O O O O Si O O Si O O O Si O O O O O O Si O Si O O O Si O Si Si O Si Si Si Si Si O Si O Si O O O O Hf O Hf O O Hf O O Hf Hf Hf O Hf Hf O Hf O O O O O O O O Hf Hf O O O Hf Hf O Hf O O O O O Hf O O Hf Hf O O O Hf O O O O O Hf O O O Hf Hf O O O O Hf Hf Hf O O O O Sr O Te Te O O O Te O Sr O O O O Te O Te Te O O O O", "tags": "1110110010101001010011110011100110001110111001110010000001111010000001102221222211111211211112222121222122122211211222111121112111222122112121211111111111111111111111", "positions_angstrom": [[10.245, 7.583, 11.639], [0.935, 4.914, 11.547], [9.595, 7.679, 10.153], [8.092, 8.083, 7.904], [0.212, 2.826, 9.251], [7.714, 10.419, 13.662], [3.524, 4.917, 7.929], [3.116, 3.634, 6.985], [2.828, 8.351, 10.022], [4.098, 6.416, 5.437], [4.098, 2.852, 11.545], [0.769, 2.7, 6.008], [2.642, 7.435, 11.347], [2.774, 8.664, 6.407], [2.64, 6.227, 7.57], [7.7, 1.689, 9.762], [5.498, 5.743, 6.07], [0.524, 4.151, 10.17], [1.29, 6.825, 5.482], [4.812, 10.078, 6.001], [5.283, 9.226, 10.272], [4.714, 3.376, 10.119], [10.323, 6.012, 12.025], [3.444, 0.298, 11.13], [6.309, 0.128, 6.196], [5.06, 5.32, 7.576], [6.733, 8.394, 12.278], [2.265, 5.851, 11.261], [3.581, 4.329, 9.436], [6.863, 2.955, 7.639], [2.055, 2.389, 6.964], [5.104, 2.012, 9.307], [4.15, 7.558, 12.025], [10.346, 6.828, 7.823], [1.585, 2.335, 8.523], [8.13, 5.674, 8.917], [3.951, 5.088, 15.926], [8.718, 1.294, 10.905], [5.753, 1.019, 12.377], [6.619, 6.899, 6.014], [7.09, 1.407, 13.25], [10.166, 1.718, 10.32], [6.084, 6.765, 10.289], [3.594, 10.123, 8.436], [2.75, 7.057, 6.176], [7.79, 5.349, 11.702], [6.107, 4.181, 10.148], [8.54, 10.197, 11.17], [6.418, 1.572, 5.436], [9.166, 7.465, 5.582], [8.249, 2.034, 12.268], [3.431, 10.082, 6.83], [10.021, 4.987, 6.071], [7.791, 7.989, 6.296], [2.642, 0.963, 6.466], [6.151, 4.342, 5.462], [6.517, 0.387, 7.781], [5.563, 7.953, 11.226], [1.262, 8.12, 11.954], [3.763, 9.696, 9.955], [4.164, 1.334, 12.182], [9.66, 3.036, 7.992], [7.09, 5.464, 10.278], [9.029, 7.041, 8.743], [10.364, 6.546, 6.212], [6.956, 3.012, 6.006], [6.589, 1.735, 8.666], [8.534, 3.008, 5.609], [9.867, 3.431, 6.417], [9.638, 9.086, 16.022], [8.032, 9.364, 12.468], [7.341, 9.453, 5.743], [5.963, 7.378, 24.558], [8.355, 9.127, 22.55], [3.156, 0.378, 24.505], [5.184, 0.208, 18.298], [5.634, 2.128, 22.746], [9.772, 0.374, 23.036], [5.962, 0.378, 24.558], [3.106, 9.129, 22.548], [5.757, 6.634, 19.489], [7.729, 7.264, 15.368], [1.886, 7.182, 20.156], [0.312, 3.808, 19.202], [3.045, 2.083, 20.466], [7.107, 9.127, 24.135], [9.195, 4.756, 14.606], [7.745, 8.59, 16.888], [4.521, 7.378, 23.031], [6.305, 7.516, 17.826], [3.702, 3.851, 17.525], [0.322, 0.738, 17.137], [9.867, 5.677, 18.957], [5.634, 5.627, 22.746], [3.105, 2.129, 22.548], [0.714, 0.375, 24.561], [3.105, 5.631, 22.549], [1.776, 0.378, 20.767], [8.404, 3.879, 24.51], [8.544, 5.76, 20.503], [1.859, 5.625, 24.136], [5.963, 3.879, 24.559], [0.384, 9.126, 22.748], [4.1, 9.115, 18.767], [7.108, 5.627, 24.136], [1.858, 2.126, 24.136], [9.42, 3.946, 20.86], [7.108, 2.127, 24.136], [0.713, 3.876, 24.564], [3.154, 3.878, 24.504], [0.902, 7.106, 17.092], [4.33, 7.269, 20.869], [8.355, 2.129, 22.551], [0.26, 7.534, 19.012], [1.548, 2.132, 19.027], [3.155, 7.378, 24.507], [9.771, 7.376, 23.036], [4.522, 3.879, 23.032], [1.622, 3.917, 20.818], [6.91, 4.992, 19.717], [6.61, 10.166, 16.965], [2.928, 5.396, 20.384], [0.383, 5.626, 22.749], [4.25, 0.374, 20.845], [10.481, 2.29, 14.793], [9.694, 7.518, 20.871], [0.382, 2.126, 22.751], [0.358, 0.538, 19.296], [4.246, 3.817, 20.916], [1.284, 9.292, 18.932], [0.715, 7.376, 24.561], [1.86, 9.124, 24.135], [9.771, 3.875, 23.037], [6.756, 0.036, 19.677], [8.404, 7.378, 24.51], [8.404, 0.376, 24.508], [7.172, 7.452, 20.654], [2.9, 9.157, 20.4], [4.522, 0.379, 23.033], [8.08, 9.244, 20.432], [5.633, 9.129, 22.745], [9.494, 0.194, 20.795], [8.355, 5.63, 22.551], [2.065, 8.784, 15.329], [7.324, 2.45, 20.343], [9.298, 8.353, 12.735], [0.512, 4.085, 14.774], [0.434, 7.89, 15.41], [10.397, 3.663, 16.965], [4.262, 5.54, 18.708], [2.757, 2.663, 16.063], [2.579, 0.868, 15.424], [6.337, 5.229, 14.454], [3.707, 7.487, 16.788], [6.785, 2.412, 14.445], [3.973, 0.184, 16.451], [9.378, 2.162, 18.773], [5.593, 3.278, 16.675], [7.925, 6.068, 13.814], [3.49, 1.304, 13.668], [9.491, 1.989, 16.714], [5.215, 3.716, 14.893], [2.043, 4.678, 18.477], [4.306, 2.081, 18.71], [1.03, 3.916, 12.83], [8.946, 8.698, 18.627]]}, "structure_after_r2SCAN": {"cell_angstrom": [10.5, 10.5, 30.0], "elements": "Si Si O O Si O Si O O O O O Si O O O Si O O O O Si O O Si O O O O O Si O O O O O O Si O O Si O O O Si O O O O O O Si O Si O O O Si O Si Si O Si Si Si Si Si O Si O Si O O O O Hf O Hf O O Hf O O Hf Hf Hf O Hf Hf O Hf O O O O O O O O Hf Hf O O O Hf Hf O Hf O O O O O Hf O O Hf Hf O O O Hf O O O O O Hf O O O Hf Hf O O O O Hf Hf Hf O O O O Sr O Te Te O O O Te O Sr O O O O Te O Te Te O O O O", "tags": "1110110010101001010011110011100110001110111001110010000001111010000001102221222211111211211112222121222122122211211222111121112111222122112121211111111111111111111111", "positions_angstrom": [[10.325, 7.572, 11.584], [0.995, 4.886, 11.482], [9.612, 7.671, 10.134], [8.092, 8.083, 7.904], [0.218, 2.826, 9.231], [7.79, 10.359, 13.609], [3.524, 4.917, 7.929], [3.116, 3.634, 6.985], [2.923, 8.252, 9.957], [4.098, 6.416, 5.437], [4.114, 2.781, 11.502], [0.769, 2.7, 6.008], [2.718, 7.394, 11.312], [2.774, 8.664, 6.407], [2.64, 6.227, 7.57], [7.704, 1.694, 9.758], [5.498, 5.743, 6.07], [0.53, 4.177, 10.097], [1.29, 6.825, 5.482], [4.812, 10.078, 6.001], [5.36, 9.124, 10.192], [4.702, 3.337, 10.084], [10.404, 6.002, 11.977], [3.534, 0.196, 11.089], [6.309, 0.128, 6.196], [5.06, 5.32, 7.576], [6.803, 8.358, 12.244], [2.335, 5.818, 11.238], [3.576, 4.313, 9.428], [6.863, 2.955, 7.639], [2.055, 2.389, 6.964], [5.086, 1.98, 9.263], [4.206, 7.55, 12.023], [10.346, 6.828, 7.823], [1.585, 2.335, 8.523], [8.13, 5.674, 8.917], [3.999, 4.951, 15.613], [8.763, 1.253, 10.849], [5.874, 0.988, 12.245], [6.619, 6.899, 6.014], [7.188, 1.343, 13.17], [10.203, 1.684, 10.266], [6.143, 6.659, 10.366], [3.594, 10.123, 8.436], [2.75, 7.057, 6.176], [7.914, 5.096, 11.61], [6.102, 4.12, 10.104], [8.568, 10.154, 11.088], [6.418, 1.572, 5.436], [9.166, 7.465, 5.582], [8.37, 1.973, 12.234], [3.431, 10.082, 6.83], [10.021, 4.987, 6.071], [7.791, 7.989, 6.296], [2.642, 0.963, 6.466], [6.151, 4.342, 5.462], [6.517, 0.387, 7.781], [5.626, 7.902, 11.217], [1.34, 8.11, 11.877], [3.838, 9.611, 9.911], [4.27, 1.254, 12.094], [9.66, 3.036, 7.992], [7.133, 5.358, 10.255], [9.029, 7.041, 8.743], [10.364, 6.546, 6.212], [6.956, 3.012, 6.006], [6.589, 1.735, 8.666], [8.534, 3.008, 5.609], [9.867, 3.431, 6.417], [9.807, 8.962, 15.722], [8.106, 9.322, 12.403], [7.341, 9.453, 5.743], [6.099, 7.19, 24.215], [8.491, 8.939, 22.208], [3.291, 0.189, 24.163], [5.294, 0.029, 18.039], [5.77, 1.94, 22.404], [9.908, 0.186, 22.693], [6.098, 0.19, 24.215], [3.242, 8.941, 22.206], [5.878, 6.483, 19.13], [7.954, 7.078, 15.184], [1.995, 7.001, 19.868], [0.421, 3.623, 18.916], [3.168, 1.893, 20.134], [7.243, 8.939, 23.793], [9.229, 4.507, 14.409], [7.903, 8.485, 16.605], [4.657, 7.19, 22.688], [6.47, 7.369, 17.493], [3.789, 3.7, 17.24], [0.448, 0.562, 16.843], [9.994, 5.5, 18.635], [5.77, 5.439, 22.403], [3.241, 1.941, 22.206], [0.849, 0.186, 24.219], [3.241, 5.443, 22.206], [1.928, 0.173, 20.433], [8.539, 3.69, 24.167], [8.654, 5.589, 20.161], [1.995, 5.437, 23.793], [6.098, 3.691, 24.217], [0.52, 8.938, 22.405], [4.269, 8.876, 18.449], [7.244, 5.439, 23.794], [1.994, 1.937, 23.793], [9.524, 3.767, 20.52], [7.244, 1.938, 23.794], [0.849, 3.688, 24.221], [3.29, 3.689, 24.162], [1.034, 6.937, 16.771], [4.456, 7.092, 20.538], [8.491, 1.941, 22.209], [0.401, 7.345, 18.696], [1.65, 1.951, 18.731], [3.291, 7.19, 24.164], [9.907, 7.187, 22.694], [4.658, 3.69, 22.689], [1.737, 3.742, 20.513], [7.028, 4.838, 19.353], [6.716, 10.028, 16.69], [3.053, 5.222, 20.067], [0.519, 5.437, 22.407], [4.401, 0.185, 20.465], [10.615, 2.139, 14.568], [9.816, 7.336, 20.532], [0.518, 1.938, 22.408], [0.502, 0.326, 18.985], [4.376, 3.639, 20.568], [1.446, 9.094, 18.598], [0.851, 7.187, 24.218], [1.996, 8.936, 23.792], [9.907, 3.687, 22.694], [6.91, -0.136, 19.377], [8.54, 7.19, 24.168], [8.54, 0.188, 24.166], [7.296, 7.28, 20.306], [3.042, 8.935, 20.06], [4.658, 0.191, 22.69], [8.221, 9.066, 20.117], [5.769, 8.94, 22.403], [9.647, -0.002, 20.476], [8.491, 5.442, 22.208], [2.185, 8.587, 14.968], [7.425, 2.295, 20.008], [9.39, 8.347, 12.671], [0.579, 3.95, 14.639], [0.553, 7.726, 15.113], [10.445, 3.479, 16.696], [4.366, 5.403, 18.376], [2.798, 2.495, 15.848], [2.644, 0.708, 15.222], [6.447, 5.163, 14.242], [3.877, 7.352, 16.39], [6.89, 2.34, 14.36], [4.03, 0.016, 16.238], [9.488, 1.95, 18.463], [5.688, 3.257, 16.427], [8.094, 5.901, 13.636], [3.648, 1.164, 13.583], [9.593, 1.774, 16.43], [5.319, 3.655, 14.642], [2.145, 4.518, 18.188], [4.414, 1.921, 18.393], [1.107, 3.834, 12.699], [9.116, 8.562, 18.312]]}, "run_times": ["melt and quench of 2 cells with the learned potential PET-MAD, 64 runs (166 atoms): 2,461 to 4,590 s each on 4 vCPUs (AMD EPYC, Intel Xeon).", "r²SCAN relaxation, 128 runs (166 atoms): 135 to 1,340 s each on 16 vCPUs (AMD EPYC, Intel Xeon).", "HSE06 single point, 3 runs (166 atoms): 553 to 999 s each on 16 vCPUs (AMD EPYC, Intel Xeon)."]}